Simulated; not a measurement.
{"molecule": "CClI2", "what": "The cross section and rate for the ionisation of chlorodiiodomethyl radical by electrons, with its polarisability, in the gas", "formula": "CClI2", "about": "Each species is calculated as one molecule in vacuum, in its lowest form found. Molecules are chosen to fill series, and some have never been made.", "series": ["The ions of MClI2, in the gas", "The ions of CI2X, in the gas", "The ions of CClX2, in the gas", "The ions of CClₙI2, in the gas", "The ions of CCl₃₋ₙIₙ, in the gas", "The ions of CClIₙ, in the gas"], "method": {"structure": "The lowest form found of the neutral, a doublet, from starts that the learned potential OrbMol-v2 proposed. It was relaxed in ωB97X-D3(BJ), in PySCF.", "cross_section": "The binary-encounter-Bethe (BEB) model of Kim and Rudd (Phys. Rev. A 50, 3954), a formula with no fitted constant, on the binding and kinetic energies of Hartree–Fock orbitals from PySCF 2.15.1. Those are in def2-TZVP. The level with the largest share (86%) of the orbital that ωB97X-D3(BJ)'s ion lacks is moved to ωB97M-V's vertical ionisation energy, as is any that lies above that, and the others keep Hartree–Fock's energies, which are often too deep. The rates depend strongly on those levels, so they're rougher than the peak. It's the total over all the ions that a collision gives, but leaves out excitation followed by autoionisation. Orbitals of like energies are listed together. Atoms beyond Ne have that basis uncontracted, and SBKJC core potentials, after Huo and Kim (Chem. Phys. Lett. 319, 576). Ionisation from those cores is left out.", "on_G₀W₀'s_levels": "The same sum, on ωB97X-D3(BJ)'s orbitals in that basis, with their binding energies from PySCF's G₀W₀ (density-fitted, by analytic continuation), and with no level moved. Each estimates a band of the photoelectron spectrum, without spin–orbit coupling, though beyond about 20 eV a real band often breaks up into satellites. Levels that DFT puts deeper than 40 eV only keep DFT's energies, and are marked so. A level's make-up is Löwdin's, in the free atoms' orbitals. Each spin has levels of its own, which only roughly stand for the ion's multiplets.", "dipole_and_polarisability": "ωB97M-V without its VV10 term, in PySCF, with all electrons in x2c-TZVPPall and diffuse functions. The polarisability is the electronic part alone, from the dipole in small static fields."}, "checks_against_measurements": ["On 13 measured peak cross sections of main-group molecules (etchants, CO2 and halides of Si, Ga, Ge and Sn), BEB on Hartree–Fock's levels is off by a mean of 1.54 Å² (20.6%), and it misses the limits that were set beforehand (20% in values, 50% in their differences, and 85% of those with the right sign). Its mean signed error is -9.8%, and its largest is 3.71 Å². Its differences between related molecules are 38% off, and 10 of the 11 that are clearly not zero have the right sign. On those 13, BEB on G₀W₀'s levels is off by 22.7%, and misses the limits too. On 7 more (alcohols, oxides of nitrogen and C2H2), which are too few to judge, the two are off by 12.5% and 20.6%, or 16.1% and 19.5% with a rough value for SiMe4.", "The rates, and the cross sections away from the peak, aren't checked.", "On 240 measured photoelectron bands up to 20 eV, of 50 small closed-shell molecules with no metal (matched in order), G₀W₀ is off by a mean of 0.24 eV (1.6%) and at most 1.0 eV, which passes the limit of 3% that was set beforehand. On 58 measured first bands of closed shells, many with heavy atoms, G₀W₀ is off by a mean of 0.15 eV (1.3%) and at most 0.5 eV, which passes the limit of 3% that was set beforehand. Radicals' aren't checked.", "On 16 measured polarisabilities (of hydrides, halides, three metallocenes and OsO4), ωB97M-V is off by a mean of 0.31 Å³ (3.6%), which passes the limit of 6% that was set beforehand, as do its trends. It had no case like this one, so this counts as unchecked."], "vertical_ionisation_energy_eV": {"ωB97M-V": 7.76, "PBE0-D3(BJ)": 7.76, "r²SCAN-D4": 7.68, "B2GP-PLYP-D3(BJ)": 7.63, "CCSD(T)": 7.68}, "Hartree–Fock_orbitals_[binding_eV,kinetic_eV,electrons]": [[9.1, 25.3, 1, "moved to the ionisation energy"], [10.1, 15.0, 2], [10.4, 13.7, 1], [10.8, 13.9, 1], [11.1, 14.4, 3], [12.1, 23.8, 2], [12.4, 22.5, 1], [14.0, 21.0, 1], [15.4, 20.3, 1], [15.6, 22.3, 2], [16.3, 25.1, 2], [19.8, 26.4, 1], [21.2, 25.2, 1], [25.1, 12.0, 2], [26.7, 15.3, 1], [27.4, 18.9, 1], [32.0, 18.1, 1], [32.7, 20.7, 1], [309.4, 436.2, 2]], "BEB_cross_section_Å²": {"8 eV": 0.0324, "10 eV": 0.319, "12 eV": 1.38, "15 eV": 3.8, "20 eV": 7.45, "30 eV": 11.8, "50 eV": 14.6, "70 eV": 14.7, "100 eV": 13.7, "200 eV": 10.2, "500 eV": 5.67, "1000 eV": 3.37}, "its_peak": {"eV": 60, "Å²": 14.8}, "BEB_rate_coefficient_for_Maxwellian_electrons_m³_per_s": {"kT = 2 eV": {"value": 7.5e-16, "with_the_methods'_highest_and_lowest_ionisation_energies": [7.5e-16, 7.8e-16]}, "kT = 3 eV": {"value": 5.1e-15, "with_the_methods'_highest_and_lowest_ionisation_energies": [5.1e-15, 5.2e-15]}, "kT = 5 eV": {"value": 2.8e-14, "with_the_methods'_highest_and_lowest_ionisation_energies": [2.8e-14, 2.8e-14]}, "kT = 10 eV": {"value": 1.2e-13, "with_the_methods'_highest_and_lowest_ionisation_energies": [1.2e-13, 1.3e-13]}}, "on_G₀W₀'s_levels": {"G₀W₀_levels_[binding_eV,kinetic_eV,electrons,make-up]": [[8.0, 29.5, 1, "44% I 5p, 40% C 2p"], [9.8, 15.5, 2, "96% I 5p"], [10.0, 13.9, 1, "99% I 5p"], [10.3, 14.2, 1, "98% I 5p"], [10.7, 15.2, 3, "86% I 5p"], [11.5, 21.3, 1, "50% Cl 3p, 41% I 5p"], [11.5, 23.1, 2, "57% Cl 3p, 34% I 5p"], [13.3, 20.6, 1, "62% Cl 3p, 24% C 2p"], [14.2, 23.1, 1, "45% C 2p, 42% Cl 3p"], [14.4, 20.7, 1, "33% Cl 3p, 30% I 5p"], [14.6, 21.2, 1, "30% I 5p, 30% Cl 3p"], [14.7, 24.2, 1, "29% I 5p, 29% Cl 3p"], [15.0, 25.1, 1, "31% Cl 3p, 27% C 2p"], [18.2, 27.6, 1, "26% Cl 3p, 25% I 5s"], [18.8, 27.6, 1, "32% I 5s, 21% Cl 3p"], [21.9, 12.1, 2, "80% I 5s, 20% C 2p"], [23.3, 16.1, 2, "54% I 5s"], [27.3, 19.6, 2, "58% Cl 3s, 23% C 2s"], [283.3, 435.8, 2, "100% C 1s", "DFT's"]], "BEB_cross_section_Å²": {"10 eV": 0.276, "12 eV": 1.67, "15 eV": 4.36, "20 eV": 8.4, "30 eV": 13.2, "50 eV": 16.1, "70 eV": 16.1, "100 eV": 14.9, "200 eV": 11.0, "500 eV": 6.11, "1000 eV": 3.61}, "its_peak": {"eV": 58, "Å²": 16.3}, "BEB_rate_coefficient_for_Maxwellian_electrons_m³_per_s": {"kT = 2 eV": 8.2e-16, "kT = 3 eV": 5.7e-15, "kT = 5 eV": 3.2e-14, "kT = 10 eV": 1.4e-13}, "agreement": "Its first level, at 8.04 eV, is 3% above ωB97M-V's vertical ionisation energy without its spin–orbit shift. Its peak is 10% above that on Hartree–Fock's levels, and its rate at kT = 3 eV is 13% above theirs."}, "in_ωB97M-V": {"dipole_moment_D": 0.44, "mean_polarisability_Å³": 14.4}, "atoms_in_ωB97X-D3(BJ)_Å": "C 0.000 0.000 0.000; Cl -0.331 0.872 -1.414; I -1.372 0.039 1.515; I 1.935 -0.522 0.400", "run_times": ["ωB97X-D3(BJ) relaxations of a neutral species, with its vibrations, and its single points in four functionals and with spin–orbit coupling, and its ions at that structure, its Hartree–Fock orbitals and its dipole in small fields, in PySCF (4 atoms): 640 s on 4 vCPUs (AMD EPYC).", "ωB97X-D3(BJ) single points of a neutral and its cation, with the neutral's Hartree–Fock orbitals and G0W0 levels, in PySCF (4 atoms): 95 s on 4 vCPUs (AMD EPYC)."]}